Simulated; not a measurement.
{"formula": "NiRh2PtAl4", "space_group": "R-3m", "property": "Bader charges", "method": {"name": "r²SCAN, with Bader's analysis of the density", "program": "our DFT code", "known_error": "In our tests on over 100 crystals, our DFT code's and VASP's mean charges of an element differed by 0.01 e in the median, and by about 0.3 e at most, in perchlorates, where our DFT code's match a calculation with all the electrons."}, "notes": ["Sites are numbered by element in the order of the structure's list, and are given only where an element's atoms differ by 0.05 e or more.", "A Bader charge is not an oxidation state: in a salt it's usually smaller, and in an alloy it also counts how the atoms share the space.", "Our own script averages the atoms' charges, and gives any maximum of the density on a bond between two like atoms of a non-metal or metalloid to those atoms.", "Electrons between the atoms, as in an electride, count as an atom's unless the density has a maximum there.", "The values leave out spin–orbit coupling."], "caution": "The crystal's structure or ground state is in some doubt; see the notes after the results.", "values": {"mean_charges_e": {"Ni": -1.26, "Rh": -2.25, "Pt": -2.43, "Al": 2.05}, "charges_of_unlike_sites_e": {"Al1": 2.11, "Al2": 1.99}, "mean_basin_volumes_Å3": {"Ni": 16.2, "Rh": 22.3, "Pt": 23.8, "Al": 5.3}}, "structure": {"cell": {"a": 4.209, "c": 20.655}, "sites": [["Ni", "3a", 0, 0, 0], ["Rh", "6c", 0, 0, 0.2491], ["Pt", "3b", 0, 0, 0.5], ["Al", "6c", 0, 0, 0.1208], ["Al", "6c", 0, 0, 0.3715]], "relaxed_in": "r²SCAN", "starting_structure": "a calculated one from the Alexandria database"}, "ground_state": {"method": "r²SCAN", "program": "our DFT code", "energy_above_hull_meV_per_atom": 70, "magnetic_order": "antiferromagnetic", "kind_of_order_is_decided_in_this_method": false}, "notes_on_the_results": {"notes": ["The remaining notes are on the crystal's structure and ground state.", "The magnetic order is undecided, since the lowest states are too close to rank with confidence. Only some starts reach its moments, and DFT often gives such a metal moments that the real one lacks, so this one's may not be real."]}, "run_times": {"this_property": ["Our DFT code, r²SCAN single point with Bader charges (16 atoms, 432 k-points, spin-polarised): 22 s on 16 vCPUs (AMD EPYC)."]}}